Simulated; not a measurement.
{"formula": "BaPd6As2", "space_group": "P4/mmm", "property": "optical response and colour of a metal", "method": {"name": "r²SCAN", "program": "dft", "known_error": "In our tests on 21 metals, its reflectance near 633 nm missed the measured one by 4 percentage points in the median, but by 19 to 28 in copper, TiN and AuAl₂, and in an earlier test by 38 in VN."}, "notes": ["The spectrum is that of independent particles, without local fields or spin–orbit coupling. The free electrons' damping isn't calculated, but taken as 0.1 eV. The transitions between bands are smeared by 0.1 eV, and their lifetimes, which would smooth peaks and dips, are left out.", "A reflectance is a flat surface's at normal incidence, and the colour is that of its mirror reflection in daylight. They and ε are means over polarisations. The film is free-standing and has that mean ε, and the sunlight is AM1.5G. The sphere is far smaller than the wavelength, and a value for a range is a mean over photon energy.", "The lowest plasmon is taken as the first energy at which ε₁ rises through zero with an ε₂ under 2, or under 5 if that zero is sharp. The strongest peak of energy loss can lie far higher. Over 8 eV ε₁ often grazes zero, so the plasmon can be many eV wide, and another zero could have counted. Its energy hasn't been tested against measurement."], "structure": {"cell": {"a": 4.202, "c": 9.711}, "sites": [["Ba", "1a", 0, 0, 0], ["Pd", "1b", 0, 0, 0.5], ["Pd", "1d", 0.5, 0.5, 0.5], ["Pd", "4i", 0, 0.5, 0.3134], ["As", "2h", 0.5, 0.5, 0.1865]], "relaxed_in": "r²SCAN", "starting_structure": "a calculated one from the Alexandria database"}, "values": {"unscreened_plasma_energy_of_free_electrons_eV": 3.35, "least_unscreened_plasma_energy_over_polarisations_eV": 2.76, "polarisation_of_plasmon_and_onset": "across c", "lowest_plasmon_eV": 20.0, "interband_onset_eV": null, "reflectance_percent": {"450 nm": 55, "550 nm": 62, "633 nm": 60, "650 nm": 60}, "permittivity_at_633_nm": {"ε1": -5.6, "ε2": 20}, "interband_ε2": {"0.5 eV": 47, "0.75 eV": 50, "1 eV": 36, "1.25 eV": 29, "1.5 eV": 28, "2 eV": 20, "3 eV": 8.1, "5 eV": 4.5}, "plasmonic_quality_−ε1/ε2_at_633_nm": 0.28, "colour_CIELAB": {"L*": 82, "a*": -4, "b*": 6, "C*": 7}, "sunlight_absorbed_by_an_opaque_piece_percent": 40, "daylight_through_a_10_nm_film_percent": 25, "width_of_hyperbolic_range_eV": 0.0, "absorption_of_a_small_sphere_in_water_um2_per_um3": {"400 to 700 nm": 22, "700 to 1350 nm": 5.0}, "mean_interband_ε2_from_800_to_2500_nm": 38}, "ground_state": {"method": "r²SCAN", "program": "dft", "energy_above_hull_meV_per_atom": 76, "magnetic_order": "none"}, "notes_on_the_results": {"notes": ["The free electrons' plasma energy is 3.35 eV (3.6 across c and 2.8 along c). The plasmon is given for light polarised across c, where the crystal conducts best. That polarisation's ε₁ first rises through zero at 0.56 eV, but with an ε₂ of 56 that is too damped to count as a plasmon. The lowest zero that is sharp, or has little loss, is the plasmon at 20.00 eV.", "For light polarised across c, the ε₂ of the transitions between bands is already over 1 at 0.3 eV, the lowest energy that is looked at, so no onset is given. A clear window, in which it stays under 1 just above the plasmon, is looked for only where the plasmon lies under 5 eV.", "At 633 nm, by axis, ε is −9.0 + 20i across c and 1.2 + 20i along c. Depending on the polarisation, it reflects 64% across c and 52% along c, a contrast of 11 points by the unrounded values.", "Between 0.5 and 5 eV, a small sphere of it in water absorbs with its most prominent peak at 4.00 eV, where its cross-section for each volume is 72 μm² per μm³ and ε is −1.3 + 4.9i. The sphere's plasmon needs ε₁ near −3.5 and a small ε₂.", "From 1.11 eV to 2.03 eV, ε₁ is negative for one polarisation and positive for another, and that is the widest of several such stretches. But to count as hyperbolic it has to be larger in size than ε₂ in both, and no such range is 0.05 eV wide. Within that stretch it comes nearest at 1.51 eV, where ε is −6.8 + 31i across c and 4.4 + 20i along c."]}, "run_times": {"this_property": ["r²SCAN single point with independent-particle optics (9 atoms, 384 k-points, 192-point k-mesh for the optics, 161 bands, k·p interpolation between the k-points): 82 s on 4 vCPUs (AMD EPYC)."]}}